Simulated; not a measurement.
{"formula": "LiScHfO4", "space_group": "Imma", "property": "relaxed structure and formation energy", "method": {"name": "r²SCAN", "program": "dft", "known_error": "On oxides and halides in our tests, it missed measured formation enthalpies by 0.07 eV per atom and volumes by 1% on average. Its competing phases and elements may have used any of our builds. Put on one zero, their energies agreed within 0.13 meV per atom in nine of ten, but about one magnetic run in fifty ended in another state."}, "notes": ["A learned potential took the relaxation's first steps, and DFT finished it. No distortion of lower symmetry was looked for, except any that an order of spins or orbitals brings, so the crystal may be unstable against one.", "The values with spin–orbit coupling rest on a further run, with no atom moved. All the others leave it out.", "The hull is built from a list of measured and predicted phases of these elements, in the same method. Most of those were relaxed by a learned potential and then loosely by DFT, which in a few left the potential's cell as it was.", "In our tests the cohesive energies of 22 transition metals missed by 0.4 eV per atom on average, and a compound carries its elements' errors in proportion.", "A label such as O1 counts that element's sites, in the structure's order.", "The formation energy is relative to bcc Li, hcp Sc (ferromagnetic in r²SCAN, unlike the real metal; the moments lower that metal by about 40 meV per Sc atom), hcp Hf and O₂ molecules.", "Our list of phases has no other structure of this formula, so none was compared.", "The gap in r²SCAN is typically 20 to 30% too narrow, by our tests."], "values": {"formation_energy_eV_per_atom": -3.405, "energy_above_hull_meV_per_atom": 80, "cohesive_energy_eV_per_atom": 6.74, "band_gap_eV": 4.3, "gap_is_direct": true, "least_direct_gap_eV": 4.3, "density_g_per_cm3": 5.61, "volume_Å3_per_atom": 12.45, "magnetic_order": "none", "formation_energy_with_spin_orbit_eV_per_atom": -3.404, "band_gap_with_spin_orbit_eV": 4.26, "least_direct_gap_with_spin_orbit_eV": 4.26, "dimensions_of_bonding": 3, "is_polar": false, "nearest_neighbours_Å": {"Hf–O": 2.07, "Sc–O": 2.11, "Li–O": 2.12}, "neighbours": {"Li": "4 O (2 at 2.12 and 2 at 2.13 Å) [LiO₄ tetrahedron]", "Sc": "6 O (4 at 2.11 and 2 at 2.14 Å) [ScO₆ octahedron, angles 82 to 98°]", "Hf": "6 O (2 at 2.07 and 4 at 2.10 Å) [HfO₆ octahedron, angles 82 to 98°]", "O1": "1 Hf at 2.07 Å, 2 Sc at 2.11 Å and 1 Li at 2.12 Å", "O2": "2 Hf at 2.10 Å, 1 Li at 2.13 Å and 1 Sc at 2.14 Å"}, "shortest_distances_of_other_pairs_Å": {"Sc–Sc": 3.11, "Sc–Hf": 3.14, "Hf–Hf": 3.16, "Li–Hf": 3.63, "Li–Sc": 3.67, "Li–Li": 3.76}, "lowest_mixture_of_other_formulas": [{"formula": "LiScO2", "space_group": "I4_1/amd", "share_of_atoms": 0.571, "formation_energy_eV_per_atom": -3.247, "structure_is_from": "the Materials Project"}, {"formula": "HfO2", "space_group": "P2_1/c", "share_of_atoms": 0.429, "formation_energy_eV_per_atom": -3.802, "structure_is_from": "the Materials Project"}], "energy_above_that_mixture_meV_per_atom": 80}, "structure": {"cell": {"a": 6.221, "b": 6.31, "c": 8.879}, "sites": [["Li", "4e", 0, 0.25, 0.6313], ["Sc", "4c", 0.25, 0.25, 0.25], ["Hf", "4a", 0, 0, 0], ["O", "8h", 0, 0.0256, 0.2329], ["O", "8i", 0.2225, 0.25, 0.0097]], "relaxed_in": "r²SCAN", "before_relaxation": {"source": "a calculated one from the Alexandria database", "space_group": "Imma", "cell": {"a": 6.268, "b": 6.341, "c": 8.946}, "sites": [["Li", "4e", 0, 0.25, 0.6315], ["Sc", "4c", 0.25, 0.25, 0.25], ["Hf", "4a", 0, 0, 0], ["O", "8h", 0, 0.025, 0.2323], ["O", "8i", 0.2215, 0.25, 0.0096]]}}, "notes_on_the_results": {"notes": ["Through its 4 O, Li shares corners with 6 Sc and 6 Hf. Through its 6 O, Sc shares edges with 2 Sc and 4 Hf, and corners with 6 Li. Through its 6 O, Hf shares edges with 4 Sc and 2 Hf, and corners with 6 Li.", "No moments survive from a start with parallel spins.", "The band gap is direct, at Γ."]}, "run_times": {"relaxation_and_ground_state": ["The learned potential PET-MAD, first guess at the structure, which DFT may not use (14 atoms): 13 s on 4 vCPUs (Intel Xeon).", "r²SCAN single point, 3 runs (14 atoms): from 7 s (48 k-points) to 15 s (6×6×6 k-mesh) on 4 vCPUs (Intel Xeon), summing to 36 s.", "r²SCAN relaxation (14 atoms, 4×4×4 k-mesh, 5 steps): 14 s on 4 vCPUs (Intel Xeon).", "r²SCAN single point with band energies, 2 runs (14 atoms, 4×4×4 k-mesh): 8 s (bands at 4 k-points) and 13 s (bands at 76 k-points) on 4 vCPUs (Intel Xeon).", "r²SCAN+SOC single point with band energies (14 atoms, 48 k-points, bands at 10 k-points): 11 s on 16 vCPUs (Intel Xeon).", "Together these used 8.5 vCPU-minutes."]}}